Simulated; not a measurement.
{"formula": "Rh(O2)F4", "space_group": "P-1", "property": "electronic permittivity and Born charges", "method": {"name": "HSE06 perturbation theory, with the ions held, on the structure from r²SCAN+rVV10, in its magnetic order", "program": "dft", "known_error": "In our tests of HSE06 on 15 magnetic insulators, beside four in which it gave no value or didn't finish, the electronic permittivity was typically 6% from the measured one, and no crystal's mean error was much over 10%, except in two compounds of Eu, whose values were 20 and 51% too high, but no tested crystal was made of layers or chains or had a moment on a 4d or 5d metal."}, "notes": ["The indices and the reflectance, at normal incidence, hold well below the gap and above the vibrations, and the polarisability is by Clausius and Mossotti's relation. A single permittivity is a mean over directions, and the single index and the reflectance follow from the mean electronic permittivity. The principal indices are listed lowest first, and the birefringence is their spread.", "Tensors have x along a and y in the plane of a and b, and a Born tensor is that of the atom at its site's listed position, with a row for each direction of the field. An element's sites are numbered in the structure's order.", "The structure's stability wasn't tested in HSE06.", "The remaining notes are on the crystal's structure and ground state.", "Without a U, the gap in r²SCAN+rVV10 of a compound with moments on an open d shell can be several times too narrow.", "r²SCAN+rVV10 can choose the wrong magnetic order, or give one to a crystal that really has none."], "caution": "Some of these results are doubtful; see the notes after them.", "values": {"electronic_permittivity": 5.15, "refractive_index": 2.27, "principal_refractive_indices": [1.502, 1.698, 3.213], "birefringence": 1.71, "reflectance_below_the_gap": 0.151, "electronic_polarisability_Å3_per_formula_unit": 13.5, "electronic_permittivity_tensor": [[3.63, -1.09, -2.0], [-1.09, 4.31, 3.26], [-2.0, 3.26, 7.52]], "born_charges_e": [{"site": "Rh", "mean": 3.46, "tensor": [[5.22, 0.07, -0.24], [0.06, 3.08, 0.62], [-0.21, 0.9, 2.09]]}, {"site": "O", "mean": -0.14, "tensor": [[-0.07, -0.03, 0.17], [0.16, 0.05, -0.24], [0.27, 0.09, -0.42]]}, {"site": "F1", "mean": -0.6, "tensor": [[-0.31, 0.03, -0.1], [-0.17, -1.17, -0.3], [-0.26, -0.6, -0.32]]}, {"site": "F2", "mean": -0.99, "tensor": [[-2.24, -0.04, 0.05], [-0.02, -0.42, 0.23], [0.09, 0.06, -0.31]]}]}, "structure": {"cell": {"a": 3.055, "b": 4.475, "c": 8.004, "alpha": 62.94, "beta": 87.61, "gamma": 90.79}, "sites": [["Rh", "1a", 0, 0, 0], ["O", "2i", 0.4871, 0.1259, 0.5074], ["F", "2i", 0.0155, 0.8232, 0.8287], ["F", "2i", 0.4852, 0.7133, 0.1372]], "relaxed_in": "r²SCAN+rVV10", "starting_structure": "a calculated one from the Alexandria database"}, "ground_state": {"method": "r²SCAN+rVV10", "program": "dft", "energy_above_hull_meV_per_atom": 47, "magnetic_order": "antiferromagnetic"}, "notes_on_the_results": {"notes": ["Where the gap without exact exchange is narrow or closed, as it is here, HSE06's electronic permittivity can be far off.", "The remaining notes are on the crystal's structure and ground state.", "The crystal's relaxation moved far from the starting structure.", "The ground state leaves out spin–orbit coupling, which is strong on Rh, and can change or remove the moments, and with them the order and any gap."]}, "run_times": {"this_property": ["HSE06 single point (14 atoms, 48 k-points, spin-polarised): 55 s on 16 vCPUs (Intel Xeon).", "HSE06 DFPT permittivity and Born charges with their ground state (14 atoms, 48 k-points, further k-points of its own for the field's response, spin-polarised): 33 min on 32 vCPUs (Intel Xeon).", "Together these used 18 vCPU-hours."]}}